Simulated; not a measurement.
{"series": "Guests as interstitials at the Σ5 (310)[001] symmetric tilt boundary of NiAl (CsCl type)", "what_changes": "the guest", "about": "These values are gathered from the members' own records, and the series may have further members that aren't given here. A pair of members is compared in the methods that have both. The methods disagree on it if two put it in opposite orders, each by more than any stated margin, and it's otherwise too close to tell if one is within that margin. Signs are counted likewise. A percentage is null where the mean size is within the margin. Agreement between methods doesn't show that they're right.", "quantities": [{"quantity": "segregation energy, in eV: the guest's lowest form at the boundary less its lowest in the bulk, so negative where it's bound", "methods_and_checks": ["r²SCAN relaxations, from a learned potential's search, with the other methods as single points on those structures, scaled to their own lattices. They're at 0 K, with one guest in a small periodic cell. A guest is kept to its named sort of site, in the bulk too, though it may prefer another. In our tests on 6 cases in conducting compounds, twice the area moved the lowest segregation energy by 0.03 eV on average (3% of the mean size, and at most 0.05 eV), and the change in the work of separation by 0.02 eV on average (2% of the mean size, and at most 0.03 eV). Harder searches on other potentials found a form over 0.05 eV lower, in the bulk or at the boundary, in 1 of 20 random cases, and on the faces in 1 of 20. The wider cells were of NiAl, RuAl and TiN, the searches were in those, ZrN and TaN, and neither had a silicide or an antisite. An added guest in a conducting compound has many forms. Too few measurements could be compared to pass or fail our segregation energies in conducting compounds. Against the only one, a loosely measured free energy in NiAl, r²SCAN bound the guest too strongly, by 438% of the measured size."], "members": [{"member": "H as an interstitial", "r²SCAN": -0.8, "PBEsol": -0.75, "RPBE": -0.69}, {"member": "B as an interstitial", "r²SCAN": -3.61, "PBEsol": -3.53, "RPBE": -3.1}, {"member": "C as an interstitial", "r²SCAN": -2.0, "PBEsol": -1.96, "RPBE": -1.57}, {"member": "N as an interstitial", "r²SCAN": -1.37, "PBEsol": -1.24, "RPBE": -1.25}, {"member": "O as an interstitial", "r²SCAN": -2.1, "PBEsol": -1.88, "RPBE": -1.91}, {"member": "F as an interstitial", "r²SCAN": -2.26, "PBEsol": -2.17, "RPBE": -2.04}], "agreement": {"margin": 0.05, "all methods": {"on_each_member's_sign": {"agree": 6, "disagree": 0}, "on_each_pair's_order": {"agree": 14, "disagree": 1}}, "PBEsol against r²SCAN": {"on_each_member's_sign": {"agree": 6, "disagree": 0}, "on_each_pair's_order": {"agree": 14, "disagree": 1}, "mean_difference": 0.102, "mean_absolute_difference_as_percent_of_the_mean_size": 5.0, "mean_absolute_difference_in_changes_between_members_as_percent_of_their_mean_size": 6.8}, "RPBE against r²SCAN": {"on_each_member's_sign": {"agree": 6, "disagree": 0}, "on_each_pair's_order": {"agree": 15, "disagree": 0}, "mean_difference": 0.263, "mean_absolute_difference_as_percent_of_the_mean_size": 13.0, "mean_absolute_difference_in_changes_between_members_as_percent_of_their_mean_size": 17.6}}}, {"quantity": "change in the ideal work of separation, in eV for each guest, when the boundary is parted into two free faces, with the guest in its lowest form on or just under either face", "methods_and_checks": ["r²SCAN relaxations, from a learned potential's search, with the other methods as single points on those structures, scaled to their own lattices. They're at 0 K, with one guest in a small periodic cell. A guest is kept to its named sort of site, in the bulk too, though it may prefer another. In our tests on 6 cases in conducting compounds, twice the area moved the lowest segregation energy by 0.03 eV on average (3% of the mean size, and at most 0.05 eV), and the change in the work of separation by 0.02 eV on average (2% of the mean size, and at most 0.03 eV). Harder searches on other potentials found a form over 0.05 eV lower, in the bulk or at the boundary, in 1 of 20 random cases, and on the faces in 1 of 20. The wider cells were of NiAl, RuAl and TiN, the searches were in those, ZrN and TaN, and neither had a silicide or an antisite. An added guest in a conducting compound has many forms. Too few measurements could be compared to pass or fail our changes to cohesion in conducting compounds. r²SCAN had the right sign for 0 of 2 guests that mechanical tests find to strengthen NiAl's boundaries, or for 2 of 2 with the guest left where the cut finds it. No other compound was checked."], "members": [{"member": "H as an interstitial", "note": "In r²SCAN, on the faces, the cell without the guest is magnetic, which may be an artefact.", "r²SCAN": -0.74, "PBEsol": -0.66, "RPBE": -0.69}, {"member": "B as an interstitial", "note": "In r²SCAN, on the faces, the cell without the guest is magnetic, which may be an artefact.", "r²SCAN": 0.26, "PBEsol": 0.31, "RPBE": 0.29}, {"member": "C as an interstitial", "note": "In r²SCAN, on the faces, the cell without the guest is magnetic, which may be an artefact.", "r²SCAN": -0.57, "PBEsol": -0.41, "RPBE": -0.63}, {"member": "N as an interstitial", "note": "In r²SCAN, on the faces, the cell without the guest is magnetic, which may be an artefact.", "r²SCAN": -1.13, "PBEsol": -1.14, "RPBE": -1.03}, {"member": "O as an interstitial", "note": "In r²SCAN, on the faces, the cell without the guest is magnetic, which may be an artefact.", "r²SCAN": -1.51, "PBEsol": -1.6, "RPBE": -1.39}, {"member": "F as an interstitial", "note": "In r²SCAN, on the faces, the cell without the guest is magnetic, which may be an artefact.", "r²SCAN": -2.58, "PBEsol": -2.54, "RPBE": -2.7}], "agreement": {"margin": 0.05, "all methods": {"on_each_member's_sign": {"agree": 6, "disagree": 0}, "on_each_pair's_order": {"agree": 15, "disagree": 0}}, "PBEsol against r²SCAN": {"on_each_member's_sign": {"agree": 6, "disagree": 0}, "on_each_pair's_order": {"agree": 15, "disagree": 0}, "mean_difference": 0.0383, "mean_absolute_difference_as_percent_of_the_mean_size": 6.3, "mean_absolute_difference_in_changes_between_members_as_percent_of_their_mean_size": 8.8}, "RPBE against r²SCAN": {"on_each_member's_sign": {"agree": 6, "disagree": 0}, "on_each_pair's_order": {"agree": 15, "disagree": 0}, "mean_difference": 0.02, "mean_absolute_difference_as_percent_of_the_mean_size": 7.1, "mean_absolute_difference_in_changes_between_members_as_percent_of_their_mean_size": 9.8}}}]}